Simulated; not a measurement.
{"formula": "Na5BaBr7", "space_group": "Cmcm", "property": "Bader charges", "method": {"name": "r²SCAN+rVV10, with Bader's analysis of the density", "program": "our DFT code", "known_error": "In our tests on over 100 crystals, our DFT code's and VASP's mean charges of an element differed by 0.01 e in the median, and by about 0.3 e at most, in perchlorates, where our DFT code's match a calculation with all the electrons."}, "notes": ["Sites are numbered by element in the order of the structure's list, and are given only where an element's atoms differ by 0.05 e or more.", "A Bader charge is not an oxidation state: in a salt it's usually smaller, and in an alloy it also counts how the atoms share the space.", "Our own script averages the atoms' charges, and gives any maximum of the density on a bond between two like atoms of a non-metal or metalloid to those atoms.", "The remaining notes are on the crystal's structure and ground state.", "The gap of a halide in r²SCAN+rVV10 is typically 25 to 35% too narrow, by our tests."], "structure": {"cell": {"a": 4.297, "b": 13.714, "c": 24.672}, "sites": [["Na", "4a", 0, 0, 0], ["Na", "8f", 0, 0.2749, 0.0707], ["Na", "8f", 0, 0.4588, 0.6411], ["Ba", "4c", 0, 0.797, 0.25], ["Br", "4c", 0, 0.4684, 0.25], ["Br", "8f", 0, 0.0953, 0.6117], ["Br", "8f", 0, 0.1813, 0.1736], ["Br", "8f", 0, 0.3652, 0.5349]], "relaxed_in": "r²SCAN+rVV10", "starting_structure": "a calculated one from the Alexandria database"}, "values": {"mean_charges_e": {"Na": 0.87, "Ba": 1.56, "Br": -0.85}, "charges_of_unlike_sites_e": {"Br1": -0.8, "Br2": -0.87, "Br3": -0.82, "Br4": -0.87}, "mean_basin_volumes_Å3": {"Na": 9.5, "Ba": 27.1, "Br": 41.3}}, "ground_state": {"method": "r²SCAN+rVV10", "program": "our DFT code", "energy_above_hull_meV_per_atom": 18, "magnetic_order": "none"}, "run_times": {"this_property": ["Our DFT code, r²SCAN+rVV10 single point with Bader charges (26 atoms, 54 k-points): 15 s on 16 vCPUs (Intel Xeon)."]}}